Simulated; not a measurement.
{"formula": "Cs2AgSbCl6", "space_group": "Fm-3m", "property": "a calculation that gave no result", "of": "the paramagnet's gap, local moments and mass enhancement, from its d electrons' repulsion", "method": {"name": "DFT+DMFT, starting from the crystal as relaxed in r²SCAN+rVV10", "program": "Quantum ESPRESSO 7.5", "settings": {"double_counting": "following", "bands": "pbesol", "kelvin": 600, "anion_u": true}, "in_general": "Dynamical mean-field theory solves open d shells' density–density repulsion by quantum Monte Carlo, without magnetic order, spin–orbit coupling or correlations between atoms. It starts from DFT, with a fixed U lowering anions' p levels. U is from linear response (±0.5 eV), and J 70% of the atom's. Gaps are mostly within 1 eV of measurement (Fe₂O₃'s is nearly doubled), γ within about threefold. Some Mott insulators stay metallic. This calculation starts from PBEsol's bands. In our tests its gaps on r²SCAN's and PBEsol's bands differed by up to about 0.8 eV, either way. On r²SCAN's its γ was lower in 9 of 10 metals, typically by 15%, and so further below measurement in 8. On r²SCAN's bands over a third of the high-spin oxides of Mn, Fe and Co didn't settle, and so got no values. On PBEsol's, the fluoride MnF₂'s gap is 2 to 4 eV too narrow. Quantum ESPRESSO gives the bands and U. TRIQS gives the orbitals and lattice sums, and w2dynamics the Monte Carlo, which TRIQS repeats. Our own scripts run the loop, fit the self-energy, and derive gaps, masses and γ."}, "notes": ["Its times may leave out other runs that it had begun."], "structure": {"cell": {"a": 10.616}, "sites": [["Cs", "8c", 0.25, 0.25, 0.25], ["Ag", "4a", 0, 0, 0], ["Sb", "4b", 0.5, 0.5, 0.5], ["Cl", "24e", 0.2512, 0, 0]], "relaxed_in": "r²SCAN+rVV10", "starting_structure": "a measured one from the Crystallography Open Database"}, "notes_on_the_results": {"notes": ["In PBEsol without spin, the d shell of Ag has under 0.25 states in the nearest 1.5 eV of the filled bands or of the empty ones. That is this method's cut-off, so it finds no open shell to correlate."]}, "run_times": {"this_calculation": ["Quantum ESPRESSO, PBEsol ground state with its orbital projections (10 atoms): 18 s on 16 vCPUs (AMD EPYC)."]}}